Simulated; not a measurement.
{"formula": "BaSr2Ga", "space_group": "Cmcm", "property": "relaxed structure and formation energy", "method": {"name": "r²SCAN", "program": "dft", "known_error": "On alloys and other crystals with few anions or none in our tests, it missed measured formation enthalpies by 0.05 eV per atom and volumes by 1.5% on average. Its competing phases and elements may have used any of our builds. Put on one zero, their energies agreed within 0.13 meV per atom in nine of ten, but about one magnetic run in fifty ended in another state."}, "notes": ["A learned potential took the relaxation's first steps, and DFT finished it. No distortion of lower symmetry was looked for, except any that an order of spins or orbitals brings, so the crystal may be unstable against one.", "The hull is built from a list of measured and predicted phases of these elements, in the same method. Most of those were relaxed by a learned potential and then loosely by DFT, which in a few left the potential's cell as it was.", "The states at the Fermi level are averaged over about 0.1 eV.", "The formation energy is relative to bcc Ba, fcc Sr (ferromagnetic in r²SCAN, unlike the real metal; the moments lower that metal by about 8 meV per Sr atom) and α-Ga.", "Our list of phases has no other structure of this formula, so none was compared."], "caution": "Some of these results are doubtful; see the notes after them.", "values": {"formation_energy_eV_per_atom": -0.236, "energy_above_hull_meV_per_atom": 29, "cohesive_energy_eV_per_atom": 2.35, "band_gap_eV": 0.0, "states_at_fermi_level_per_eV_per_atom": 0.27, "unenhanced_sommerfeld_coefficient_mJ_per_K2_per_mol_of_atoms": 0.63, "density_g_per_cm3": 3.65, "volume_Å3_per_atom": 43.43, "magnetic_order": "ferromagnetic", "kind_of_order_is_decided_in_this_method": false, "net_moment_μB_per_formula_unit": 0.97, "dimensions_of_bonding": 3, "is_polar": false, "nearest_neighbours_Å": {"Sr–Ga": 3.23, "Ba–Ga": 3.39}, "neighbours": {"Ba": "1 Ga at 3.39 Å and 4 Sr at 4.11 Å", "Sr": "3 Ga (1 at 3.23 and 2 at 3.43 Å), 3 Sr (1 at 3.69 and 2 at 3.82 Å) and 2 Ba at 4.11 Å", "Ga": "6 Sr (2 at 3.23 and 4 at 3.43 Å) and 1 Ba at 3.39 Å"}, "lowest_mixture_of_other_formulas": [{"formula": "Sr8Ga7", "space_group": "P2_13", "share_of_atoms": 0.536, "formation_energy_eV_per_atom": -0.481, "structure_is_from": "the Materials Project"}, {"formula": "Ba13Sr2", "space_group": "P-1", "share_of_atoms": 0.276, "formation_energy_eV_per_atom": -0.022, "structure_is_from": "Alexandria"}, {"formula": "BaSr17", "space_group": "C2/m", "share_of_atoms": 0.188, "formation_energy_eV_per_atom": -0.006, "structure_is_by_analogy": true}], "energy_above_that_mixture_meV_per_atom": 29}, "structure": {"cell": {"a": 5.71, "b": 13.974, "c": 8.708}, "sites": [["Ba", "4c", 0, 0.0499, 0.25], ["Sr", "8f", 0, 0.3377, 0.0379], ["Ga", "4c", 0, 0.8074, 0.25]], "relaxed_in": "r²SCAN", "before_relaxation": {"source": "a calculated one from the Alexandria database", "space_group": "Cmcm", "cell": {"a": 5.645, "b": 13.821, "c": 8.977}, "sites": [["Ba", "4c", 0, 0.0483, 0.25], ["Sr", "8f", 0, 0.3411, 0.0408], ["Ga", "4c", 0, 0.8016, 0.25]]}}, "notes_on_the_results": {"notes": ["The magnetic order is undecided, since a rougher run with opposed spins, which are slight within the atomic spheres, ended near or below parallel spins and wasn't followed up. DFT often gives a metal weak moments that the real one lacks, so this one's may not be real.", "It has no gap, as the valence and conduction bands overlap, by at least 0.38 eV."]}, "run_times": {"relaxation_and_ground_state": ["The learned potential PET-MAD, first guess at the structure, which DFT may not use (8 atoms): 11 s on 4 vCPUs (Intel Xeon).", "r²SCAN single point, 6 runs (8 atoms): from 9 s (96 k-points, light settings) to 91 s (96 k-points, spin-polarised, light settings) on 4 vCPUs (Intel Xeon), summing to 3.2 min.", "r²SCAN single point, 4 runs (16 atoms, spin-polarised, light settings): from 19 s (48 k-points) to 38 s (72 k-points) on 16 vCPUs (Intel Xeon), summing to 1.9 min.", "r²SCAN relaxation, 4 runs (8 atoms): from 19 s (120 k-points, 7 steps) to 54 s (300 k-points, spin-polarised, 5 steps) on 16 vCPUs (Intel Xeon), summing to 2.1 min.", "r²SCAN single point with band energies, 3 runs (8 atoms, 300 k-points, spin-polarised): from 12 s (bands at 18 k-points) to 66 s (bands at 142 k-points) on 16 vCPUs, summing to 1.7 min.", "Together these used 1.8 vCPU-hours."]}}